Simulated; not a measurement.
{"material": "amorphous SiO₂/largely crystalline HfO₂ with an oxide layer of 50% In and 50% Sn", "family": "dipole layers between amorphous silica and largely crystalline hafnia", "design": {"dopant": "Sn", "codopant": "In", "share": 50}, "added_cations_1e14_per_cm2": {"In": 3.63, "Sn": 3.63}, "method": "Learned potentials made this structure. NEP89 quenched the two films, and PET-MAD relaxed them, and then, with every mass set to 25 u, melted the middle of the stack at 5000 K, held it at 3200 K for 4.5 ps, cooled it to 1400 K in 9 ps and then to 100 K, and relaxed it. r²SCAN at 500 eV (PAW, Γ point, dipole correction) then relaxed it for up to 12 steps, towards 0.12 eV/Å. Atoms tagged 0 stayed where the potentials put them, and those tagged 2 moved as one body. The undoped stacks' and crystalline oxides' values were calculated beforehand in the DFT code, with the same PAW files. A threshold shift is the vacuum step of a blank, which is the same stack with a layer of HfO₂, less this stack's.", "check_against_measurements": "This method missed its check: for six elements, differences between mean shifts were 0.32 V off, where 0.25 was allowed and predicting no change gives 0.44. That supports a large change's direction, and not its size. The other quantities are unchecked. No measured shift was compared for In. No measured shift was compared for Sn.", "limits": "There is no silicon channel, gate metal or fixed charge, and the layer was put at the interface by hand. The potentials have no explicit long-range electrostatics. PET-MAD's energies favour large dipoles more than r²SCAN's do, so it probably exaggerates differences between layers. The slab's free faces can set its gap. The melt's height is fixed by an assumed volume for each oxide, which the added thickness mostly repeats.", "note": "This is one small glass. Its step scatters from glass to glass by 0.6 to 1.2 V, depending on the layer, so only the mean of many is a prediction. A state's shares are as the DFT code divides it among the atoms, and another division would give other shares.", "zero_of_the_shifts": "The blank only adds HfO₂ to HfO₂, which should shift nothing, yet its vacuum step lies 0.26 ± 0.05 V from that of the stack with no layer, for an unknown cause. So the zero of these shifts is unsure by about that much, and those from the blank were mostly more negative than the measured ones. This layer's mean shift is negative from the blank and positive from the stack with no layer, so the calculation doesn't show which way it moves a threshold.", "threshold_shift_of_all_cells_V": {"mean": -0.106, "standard_error": 0.069, "cells": 125, "mean_from_the_stack_with_no_layer": 0.149}, "r2SCAN": {"vacuum_step_hafnia_less_silica_eV": -1.205, "slab_gap_eV": 2.959, "highest_filled_state_shares": {"O": 0.95, "Si": 0.0, "Hf": 0.02, "Sn": 0.0, "In": 0.02}, "lowest_empty_state_shares": {"O": 0.57, "Si": 0.04, "Hf": 0.03, "Sn": 0.15, "In": 0.21}, "threshold_shift_V": -0.798, "largest_force_left_eV_per_angstrom": 0.068, "dopants": {"In": {"effective_coordination_number": 4.72, "oxygen_bond_angstrom": 2.119, "share_of_its_oxygens_on_Si": 0.33, "share_of_its_oxygens_on_Hf": 0.6}, "Sn": {"effective_coordination_number": 5.07, "oxygen_bond_angstrom": 2.043, "share_of_its_oxygens_on_Si": 0.33, "share_of_its_oxygens_on_Hf": 0.71}}, "Si_O_Si_bridges": 42, "oxygens_on_one_Si": 12, "O_O_bonds": 0}, "structure_from_the_learned_potentials": {"cell_angstrom": [10.5, 10.5, 30.0], "elements": "O O Si O Si Si Si O O O O Si O O O O O O O Si O Si O Si O Si Si O O Si O Si O O O O O Si O O Si O Si Si O O Si O O O O Si Si O O O Si O Si O O O O O O O O Si O Si Si O Hf O O Hf O Hf O O Hf O Hf O O O O O Hf Hf O O Hf O O O O Hf O O Hf O O O O O O O Hf Hf O O O O Hf O Hf O Hf Hf O O Hf Hf Hf O O Hf O O Hf O Hf O O O O Hf O Hf O O O O Sn O O In O O Sn O Sn O O O O Sn O O O O O In In In", "tags": "0111000110110110100101010110110110111100010001011111101100011000100111012211111112222121122112112121121111221221212222211222112122222111221121211111111111111111111111", "positions_angstrom": [[1.367, 3.552, 9.325], [10.106, 3.249, 11.289], [6.893, 4.854, 9.795], [5.155, 1.092, 17.147], [2.68, 0.043, 7.53], [1.785, 3.06, 7.829], [7.221, 2.867, 6.214], [8.013, 2.468, 12.876], [9.063, 0.018, 10.972], [1.906, 1.447, 7.762], [7.162, 9.097, 12.012], [3.371, 8.285, 12.509], [5.672, 4.278, 8.917], [4.429, 7.703, 13.592], [2.033, 7.355, 12.6], [3.459, 10.0, 8.876], [3.207, 9.845, 12.862], [0.466, 3.497, 6.904], [2.461, 7.602, 8.856], [8.806, 6.784, 14.374], [6.526, 1.433, 5.813], [0.539, 6.888, 12.195], [8.234, 2.994, 7.566], [7.466, 10.201, 10.845], [9.153, 5.465, 6.836], [4.977, 4.48, 14.584], [8.578, 3.49, 11.71], [6.089, 9.77, 7.047], [6.519, 0.968, 11.116], [4.703, 7.49, 15.181], [8.081, 5.749, 9.155], [10.416, 9.658, 11.058], [2.136, 3.724, 11.879], [5.876, 3.805, 6.427], [8.826, 8.329, 14.895], [10.239, 6.432, 13.577], [6.376, 5.872, 10.979], [0.959, 4.06, 10.84], [10.291, 7.312, 8.149], [7.688, 7.738, 7.625], [4.943, 3.433, 7.738], [2.204, 1.684, 13.565], [8.811, 6.591, 7.957], [9.366, 3.856, 6.684], [3.839, 0.305, 6.383], [3.899, 8.236, 10.99], [5.399, 0.698, 6.779], [4.384, 2.503, 12.266], [7.439, 6.902, 13.45], [5.832, 3.175, 15.061], [0.621, 5.669, 11.095], [2.142, 7.983, 17.043], [6.924, 5.688, 12.485], [5.242, 8.067, 8.837], [7.557, 3.521, 10.466], [1.485, 6.766, 20.754], [3.756, 8.474, 9.408], [8.5, 3.417, 5.295], [6.584, 8.789, 8.214], [6.134, 8.298, 15.482], [8.784, 5.881, 15.679], [1.533, 9.385, 7.234], [3.312, 3.668, 7.527], [7.314, 9.8, 9.263], [8.664, 9.632, 17.309], [0.505, 9.265, 9.627], [5.182, 1.82, 7.969], [1.837, 0.147, 13.198], [8.374, 4.935, 12.414], [3.021, 2.971, 13.005], [1.046, 8.33, 8.413], [0.956, 0.111, 11.831], [8.443, 9.532, 23.171], [4.945, 0.467, 24.698], [4.848, 6.736, 20.153], [10.333, 9.736, 15.843], [1.337, 4.025, 20.988], [1.332, 5.315, 19.217], [7.012, 6.576, 18.628], [4.959, 9.124, 21.099], [1.538, 0.027, 19.303], [10.19, 5.4, 22.89], [1.439, 4.28, 23.175], [3.193, 0.144, 22.887], [3.191, 5.391, 22.88], [6.36, 9.186, 18.842], [10.193, 0.149, 22.879], [8.29, 2.744, 16.597], [10.247, 2.589, 20.627], [6.693, 6.867, 24.272], [1.441, 0.466, 24.7], [1.449, 1.478, 20.844], [4.905, 0.287, 18.894], [1.438, 2.908, 24.649], [5.96, 0.352, 14.174], [10.312, 1.351, 18.844], [4.938, 2.909, 24.653], [8.467, 5.322, 19.498], [3.191, 2.865, 22.693], [3.159, 4.369, 19.338], [6.798, 2.555, 20.607], [8.44, 5.719, 24.705], [6.972, 1.304, 18.871], [3.022, 1.443, 18.908], [1.576, 9.294, 21.018], [1.081, 9.808, 14.316], [10.192, 8.122, 22.692], [6.692, 8.12, 22.688], [6.601, 7.99, 20.51], [10.193, 6.87, 24.277], [4.942, 5.718, 24.694], [2.39, 7.054, 18.381], [10.193, 2.873, 22.691], [8.43, 4.014, 21.1], [3.193, 6.864, 24.268], [3.192, 8.117, 22.684], [10.194, 1.616, 24.273], [6.694, 0.148, 22.881], [6.693, 1.614, 24.277], [3.164, 2.688, 20.525], [8.238, 9.28, 20.877], [8.443, 0.466, 24.699], [1.442, 9.531, 23.17], [3.192, 1.614, 24.277], [10.197, 7.842, 20.602], [5.099, 4.001, 20.981], [8.442, 8.161, 24.645], [3.184, 7.983, 20.5], [4.941, 8.159, 24.642], [8.444, 2.908, 24.647], [4.942, 4.276, 23.174], [6.693, 5.395, 22.883], [8.442, 4.283, 23.177], [5.063, 4.189, 17.386], [8.553, 1.448, 20.819], [0.078, 3.569, 15.001], [1.444, 8.159, 24.643], [4.944, 9.53, 23.171], [4.983, 1.525, 20.53], [6.325, 2.68, 17.075], [1.444, 5.718, 24.701], [0.062, 1.119, 16.134], [6.687, 2.869, 22.696], [1.208, 4.56, 17.314], [6.058, 1.762, 12.858], [1.463, 9.472, 17.306], [6.925, 3.903, 19.034], [9.121, 2.174, 14.74], [3.567, 8.042, 16.188], [5.77, 4.849, 13.199], [8.592, 0.067, 19.195], [8.345, 6.748, 20.897], [7.321, 9.438, 13.976], [10.066, 6.508, 19.02], [10.029, 3.965, 19.104], [3.449, 4.028, 14.185], [0.967, 7.411, 16.052], [5.073, 5.037, 19.14], [8.825, 0.178, 14.447], [10.256, 9.379, 19.374], [10.177, 8.179, 11.738], [3.344, 9.423, 19.097], [4.925, 5.896, 15.399], [0.424, 5.463, 15.639], [7.299, 8.102, 17.23], [10.426, 2.857, 17.214]]}, "structure_after_r2SCAN": {"cell_angstrom": [10.5, 10.5, 30.0], "elements": "O O Si O Si Si Si O O O O Si O O O O O O O Si O Si O Si O Si Si O O Si O Si O O O O O Si O O Si O Si Si O O Si O O O O Si Si O O O Si O Si O O O O O O O O Si O Si Si O Hf O O Hf O Hf O O Hf O Hf O O O O O Hf Hf O O Hf O O O O Hf O O Hf O O O O O O O Hf Hf O O O O Hf O Hf O Hf Hf O O Hf Hf Hf O O Hf O O Hf O Hf O O O O Hf O Hf O O O O Sn O O In O O Sn O Sn O O O O Sn O O O O O In In In", "tags": "0111000110110110100101010110110110111100010001011111101100011000100111012211111112222121122112112121121111221221212222211222112122222111221121211111111111111111111111", "positions_angstrom": [[1.367, 3.552, 9.325], [10.112, 3.133, 11.268], [6.922, 4.805, 9.779], [5.27, 0.768, 17.025], [2.68, 0.043, 7.53], [1.785, 3.06, 7.829], [7.221, 2.867, 6.214], [8.039, 2.311, 12.83], [9.064, -0.094, 11.035], [1.906, 1.447, 7.762], [7.165, 8.907, 11.942], [3.427, 8.143, 12.5], [5.672, 4.278, 8.917], [4.517, 7.49, 13.508], [2.087, 7.217, 12.592], [3.459, 10.0, 8.876], [3.29, 9.696, 12.897], [0.466, 3.497, 6.904], [2.461, 7.602, 8.856], [8.845, 6.556, 14.323], [6.526, 1.433, 5.813], [0.59, 6.77, 12.18], [8.234, 2.994, 7.566], [7.464, 10.106, 10.866], [9.153, 5.465, 6.836], [5.0, 4.254, 14.55], [8.577, 3.346, 11.677], [6.089, 9.77, 7.047], [6.513, 0.846, 11.216], [4.782, 7.266, 15.098], [8.081, 5.749, 9.155], [10.428, 9.565, 11.083], [2.124, 3.537, 11.904], [5.876, 3.805, 6.427], [8.868, 8.087, 14.865], [10.277, 6.249, 13.528], [6.382, 5.779, 10.981], [0.972, 3.947, 10.862], [10.291, 7.312, 8.149], [7.688, 7.738, 7.625], [4.943, 3.433, 7.738], [2.197, 1.494, 13.619], [8.811, 6.591, 7.957], [9.366, 3.856, 6.684], [3.839, 0.305, 6.383], [3.905, 8.177, 10.971], [5.399, 0.698, 6.779], [4.361, 2.271, 12.305], [7.456, 6.732, 13.433], [5.868, 2.881, 14.883], [0.667, 5.552, 11.093], [2.218, 7.705, 16.928], [6.916, 5.528, 12.472], [5.242, 8.067, 8.837], [7.586, 3.452, 10.41], [1.621, 6.404, 20.605], [3.756, 8.474, 9.408], [8.5, 3.417, 5.295], [6.584, 8.789, 8.214], [6.199, 8.063, 15.418], [8.82, 5.656, 15.636], [1.533, 9.385, 7.234], [3.312, 3.668, 7.527], [7.314, 9.8, 9.263], [8.774, 9.287, 17.222], [0.505, 9.265, 9.627], [5.182, 1.82, 7.969], [1.893, -0.045, 13.21], [8.366, 4.778, 12.411], [3.008, 2.769, 13.024], [1.046, 8.33, 8.413], [1.002, -0.018, 11.851], [8.586, 9.162, 23.015], [5.088, 0.098, 24.542], [4.963, 6.371, 20.002], [10.405, 9.432, 15.756], [1.478, 3.673, 20.818], [1.481, 4.972, 19.062], [7.115, 6.174, 18.489], [5.096, 8.768, 20.94], [1.684, -0.31, 19.181], [10.333, 5.03, 22.733], [1.581, 3.911, 23.019], [3.336, -0.226, 22.73], [3.334, 5.021, 22.724], [6.417, 8.764, 18.663], [10.336, -0.221, 22.722], [8.388, 2.41, 16.433], [10.393, 2.24, 20.48], [6.836, 6.497, 24.115], [1.584, 0.096, 24.543], [1.591, 1.13, 20.713], [5.041, -0.086, 18.75], [1.581, 2.538, 24.493], [6.061, 0.129, 14.21], [10.456, 1.003, 18.697], [5.081, 2.54, 24.497], [8.596, 4.958, 19.346], [3.333, 2.496, 22.537], [3.31, 4.022, 19.163], [6.936, 2.176, 20.466], [8.583, 5.35, 24.549], [7.109, 0.904, 18.748], [3.164, 1.102, 18.773], [1.729, 8.936, 20.875], [1.154, 9.503, 14.245], [10.334, 7.753, 22.536], [6.835, 7.751, 22.532], [6.719, 7.624, 20.357], [10.335, 6.5, 24.121], [5.085, 5.348, 24.538], [2.483, 6.74, 18.231], [10.336, 2.503, 22.535], [8.568, 3.653, 20.933], [3.336, 6.495, 24.112], [3.335, 7.747, 22.528], [10.336, 1.246, 24.117], [6.837, -0.222, 22.725], [6.836, 1.244, 24.12], [3.312, 2.342, 20.371], [8.344, 8.919, 20.697], [8.586, 0.096, 24.543], [1.585, 9.161, 23.014], [3.335, 1.244, 24.121], [10.334, 7.465, 20.455], [5.242, 3.645, 20.812], [8.584, 7.792, 24.488], [3.319, 7.634, 20.357], [5.084, 7.789, 24.486], [8.587, 2.538, 24.491], [5.084, 3.907, 23.018], [6.836, 5.026, 22.727], [8.585, 3.913, 23.02], [5.215, 3.87, 17.191], [8.708, 1.091, 20.68], [0.129, 3.341, 14.871], [1.587, 7.79, 24.487], [5.086, 9.161, 23.014], [5.122, 1.171, 20.38], [6.455, 2.33, 16.94], [1.587, 5.349, 24.544], [0.163, 0.828, 15.979], [6.83, 2.499, 22.54], [1.34, 4.252, 17.154], [6.056, 1.624, 12.981], [1.553, 9.195, 17.196], [7.044, 3.501, 18.864], [9.259, 1.873, 14.57], [3.619, 7.807, 16.065], [5.766, 4.66, 13.155], [8.756, -0.279, 19.073], [8.477, 6.382, 20.739], [7.366, 9.199, 13.904], [10.192, 6.144, 18.869], [10.164, 3.606, 18.936], [3.454, 3.837, 14.198], [1.018, 7.146, 15.96], [5.224, 4.684, 18.972], [8.93, -0.111, 14.292], [10.405, 9.026, 19.265], [10.23, 8.06, 11.72], [3.467, 9.071, 18.946], [4.998, 5.675, 15.351], [0.483, 5.205, 15.548], [7.433, 7.72, 17.093], [10.548, 2.544, 17.064]]}, "run_times": ["melt and quench of 2 cells with the learned potential PET-MAD, 64 runs (166 atoms): 2,500 to 6,075 s each on 4 vCPUs (AMD EPYC, Intel Xeon).", "r²SCAN relaxation, 127 runs (166 atoms): 131 to 1,155 s each on 16 vCPUs (AMD EPYC, Intel Xeon).", "HSE06 single point, 4 runs (166 atoms): 437 to 1,219 s each on 16 vCPUs (AMD EPYC, Intel Xeon)."]}